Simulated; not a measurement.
{"formula": "La2Cu2O2SeS", "space_group": "P4mm", "property": "quasiparticle band gap", "method": {"name": "G₀W₀ from r²SCAN with the DFT code's correction for the incomplete basis and the self-energy's off-diagonal terms, without phonons or spin–orbit coupling, but for the values that name the coupling", "program": "The DFT code, with the basis correction and the off-diagonal terms from", "known_error": "In our tests on 40 compounds of Cu, G₀W₀ from r²SCAN with the basis correction and the self-energy's diagonal alone missed 26 measured band gaps by 0.3 eV on average (by 14% in the median) and by 0.8 at worst, and was too wide in 6 and too narrow in 20. It lay from 0.19 eV below to 0.78 eV above the 14 measured optical gaps, which excitons can lower, and differed from them by 7% in the median. Spin–orbit coupling was included in those tests."}, "notes": ["For the gap with spin–orbit coupling, each band edge is moved as the coupling moves it in r²SCAN.", "Excitons absorb light below this gap: by some tens of meV in a covalent semiconductor, by up to several tenths of an eV in an oxide, and by 1 to 4 eV where molecular ions or separate groups, such as NO₂⁻ or VO₄³⁻, hold them.", "The remaining notes are on the crystal's structure and ground state.", "r²SCAN binds monovalent Cu in oxides too weakly against divalent Cu and the metal, by about 0.1 eV for each Cu atom in our test against measurement. So it makes Cu₂O unstable against CuO and Cu, though the real one is stable."], "structure": {"cell": {"a": 4.017, "c": 8.691}, "sites": [["La", "1a", 0, 0, 0], ["La", "1b", 0.5, 0.5, 0.2883], ["Cu", "2c", 0.5, 0, 0.6621], ["O", "2c", 0.5, 0, 0.1439], ["Se", "1a", 0, 0, 0.485], ["S", "1b", 0.5, 0.5, 0.8097]], "relaxed_in": "r²SCAN", "starting_structure": "a calculated one from the Materials Project"}, "values": {"band_gap_eV": 2.92, "gap_type": "direct, or nearly so", "valence_top_at": "Γ", "conduction_bottom_at": "Γ", "least_direct_gap_eV": 2.92, "numerical_error_eV": 0.25, "quasiparticle_weight_at_valence_top": 0.74, "quasiparticle_weight_at_conduction_bottom": 0.79, "gap_between_the_same_states_in_r²SCAN_eV": 2.16, "gap_between_the_same_states_with_bare_exchange_eV": 11.0, "band_gap_with_spin_orbit_eV": 2.89, "least_direct_gap_with_spin_orbit_eV": 2.89}, "ground_state": {"method": "r²SCAN", "program": "dft", "energy_above_hull_meV_per_atom": 1, "band_gap_eV": 1.88, "magnetic_order": "none"}, "notes_on_the_results": {"notes": ["Other k-points, in another valley or along a flat band, lie so near an edge in energy that whether the gap is direct is too close to tell. Taken at face value, the conduction band is 0.08 eV higher at Z than at Γ.", "G₀W₀ changes the order of the bands at the bottom's k-point: another state there starts 0.29 eV lower in r²SCAN, but G₀W₀ lifts it further.", "On 36 k-points, with the screening and the empty bands cut off at 100 eV, G₀W₀'s gap is an unconverged 2.58 eV between the two states that form the edges with the basis correction, but before the bands mix. Extrapolating the mesh, from 16 and 36 points, changes that by −0.01 eV. The DFT code's own correction for the incomplete basis, taken from two further runs on that finer mesh, one without it and one with it and with the program's own choice of bands and screening cutoff, changes it by +0.39 eV. The self-energy's off-diagonal terms, which let the bands mix, are from one more run on that mesh, with more bands, and change the gap by −0.05 eV. The numerical error is about ±0.25 eV, mostly from the basis. The basis's share of that error isn't measured for this crystal, but is taken as 40% of the correction, and at least 0.25 eV. That of the mixing is taken as 1% of the gap.", "r²SCAN can mix the empty f levels of La with the d levels, which the off-diagonal terms can undo.", "The weights Z, the gaps between the same states and any remark on the bands' order are for the states before they mix.", "The compact d and f levels of Cu and La converge very slowly with the basis in GW, so where they form a band edge, the gap rests on the DFT code's correction for that basis, and may be off by a few tenths of an eV.", "The quasiparticle equation is linearised, but for the off-diagonal terms' effect, which is the difference between its roots with and without them. The weights Z are from the runs without the basis correction.", "The DFT code gives the quasiparticle levels and their correction for the basis, and our own scripts extrapolate them in k-points and interpolate them onto a denser mesh of k-points."]}, "run_times": {"this_property": ["G₀W₀@r²SCAN quasiparticle energies with their ground state, 2 runs (8 atoms, 366 bands, 100 eV screening cutoff): 20 s (16 k-points) and 2.1 min (36 k-points) on 4 vCPUs (Intel Xeon).", "r²SCAN single point with band energies (8 atoms, 64 k-points, bands at 9 k-points): 9 s on 4 vCPUs (Intel Xeon).", "G₀W₀@r²SCAN quasiparticle energies without the basis correction, with their ground state (8 atoms, 36 k-points, 366 bands, 100 eV screening cutoff): 27 s on 4 vCPUs (Intel Xeon).", "G₀W₀@r²SCAN quasiparticle energies with the basis correction, with their ground state (8 atoms, 36 k-points, 270 bands, 101 eV screening cutoff): 28 s on 4 vCPUs (Intel Xeon).", "G₀W₀@r²SCAN quasiparticle energies with the basis correction and off-diagonal terms, with their ground state (8 atoms, 36 k-points, 329 bands, 101 eV screening cutoff): 4.5 min on 4 vCPUs (Intel Xeon).", "r²SCAN+SOC single point with band energies (8 atoms, 64 k-points, with a search for the band edges over many further k-points): 11 s on 16 vCPUs (AMD EPYC).", "Together these used 35 vCPU-minutes."]}}